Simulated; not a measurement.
{"formula": "V2CrNi9", "space_group": "P4/mmm", "property": "relaxed structure and formation energy", "method": {"name": "r²SCAN", "program": "dft", "known_error": "On magnetic metals in our tests, it missed measured formation enthalpies by 0.08 eV per atom and volumes by 2% on average. Its competing phases and elements may have used any of our builds. Put on one zero, their energies agreed within 0.13 meV per atom in nine of ten, but about one magnetic run in fifty ended in another state."}, "notes": ["A learned potential took the relaxation's first steps, and DFT finished it. No distortion of lower symmetry was looked for, except any that an order of spins or orbitals brings, so the crystal may be unstable against one.", "The hull is built from a list of measured and predicted phases of these elements, in the same method. Most of those were relaxed by a learned potential and then loosely by DFT, which in a few left the potential's cell as it was.", "In our tests the cohesive energies of 22 transition metals missed by 0.4 eV per atom on average, and a compound carries its elements' errors in proportion.", "The states at the Fermi level are averaged over about 0.1 eV.", "A label such as Ni1 counts that element's sites, in the structure's order.", "The formation energy is relative to bcc V, antiferromagnetic bcc Cr and ferromagnetic fcc Ni.", "Our list of phases has no other structure of this formula, so none was compared.", "r²SCAN puts the magnetic metals Cr, Fe and Co too low in energy beside many of their compounds, so one that has been made can seem unstable, most of all where that element is among its competing phases. In our tests, the formation energies of CoSb, Co₂P, Zr₂Co, HfCo₂, FeGe, FeSi and Cr₃Si lay about 0.1 to 0.2 eV per atom above measured ones, but those of Pt's alloys with Cr or Fe (CrPt₃, FePt, FePt₃ and Fe₃Pt) lay about as far below.", "r²SCAN can give a metal moments that are too large, or that the real one lacks, and can choose the wrong order."], "structure": {"cell": {"a": 3.535, "c": 10.553}, "sites": [["V", "2g", 0, 0, 0.3296], ["Cr", "1a", 0, 0, 0], ["Ni", "1c", 0.5, 0.5, 0], ["Ni", "2e", 0, 0.5, 0.5], ["Ni", "2h", 0.5, 0.5, 0.3369], ["Ni", "4i", 0, 0.5, 0.1729]], "relaxed_in": "r²SCAN", "before_relaxation": {"source": "a calculated one from the Alexandria database", "space_group": "P4/mmm", "cell": {"a": 3.567, "c": 10.676}, "sites": [["V", "2g", 0, 0, 0.3298], ["Cr", "1a", 0, 0, 0], ["Ni", "1c", 0.5, 0.5, 0], ["Ni", "2e", 0, 0.5, 0.5], ["Ni", "2h", 0.5, 0.5, 0.3362], ["Ni", "4i", 0, 0.5, 0.1717]]}}, "values": {"formation_energy_eV_per_atom": -0.121, "energy_above_hull_meV_per_atom": 28, "cohesive_energy_eV_per_atom": 4.68, "band_gap_eV": 0.0, "states_at_fermi_level_per_eV_per_atom": 0.49, "unenhanced_sommerfeld_coefficient_mJ_per_K2_per_mol_of_atoms": 1.16, "density_g_per_cm3": 8.59, "volume_Å3_per_atom": 10.99, "magnetic_order": "ferromagnetic", "kind_of_order_is_decided_in_this_method": true, "net_moment_μB_per_formula_unit": 4.3, "dimensions_of_bonding": 3, "is_polar": false, "nearest_neighbours_Å": {"V–Ni": 2.42, "Ni–Ni": 2.47, "Cr–Ni": 2.5}, "neighbours": {"V": "12 Ni (4 at 2.42, 4 at 2.50 and 4 at 2.52 Å) [cuboctahedron]", "Cr": "12 Ni (4 at 2.50 and 8 at 2.54 Å) [cuboctahedron]", "Ni1": "4 Cr at 2.50 Å and 8 Ni at 2.54 Å [cuboctahedron]", "Ni2": "8 Ni (4 at 2.47 and 4 at 2.50 Å) and 4 V at 2.52 Å [cuboctahedron]", "Ni3": "8 Ni at 2.47 Å and 4 V at 2.50 Å [cuboctahedron]", "Ni4": "2 V at 2.42 Å, 8 Ni (2 at 2.47, 4 at 2.50 and 2 at 2.54 Å) and 2 Cr at 2.54 Å [cuboctahedron]"}, "shortest_distances_of_other_pairs_Å": {"V–Cr": 3.48, "V–V": 3.53, "Cr–Cr": 3.53}, "lowest_mixture_of_other_formulas": [{"formula": "VNi3", "space_group": "I4/mmm", "share_of_atoms": 0.667, "formation_energy_eV_per_atom": -0.223, "structure_is_from": "the Materials Project"}, {"formula": "Ni", "share_of_atoms": 0.25}, {"formula": "Cr", "share_of_atoms": 0.083}], "energy_above_that_mixture_meV_per_atom": 28}, "run_times": {"relaxation_and_ground_state": ["The learned potential PET-OMat, first guess at the structure, which DFT may not use (12 atoms): 12 s on 4 vCPUs (AMD EPYC).", "r²SCAN single point, 7 runs (12 atoms): from 15 s (324 k-points, light settings) to 27 s (512 k-points, spin-polarised, light settings) on 4 vCPUs (Intel Xeon), summing to 2.7 min.", "r²SCAN single point, 10 runs (spin-polarised): from 11 s (24 atoms, 200 k-points, light settings) to 1.9 min (48 atoms, 128 k-points, light settings) on 16 vCPUs, summing to 5.2 min.", "r²SCAN relaxation, 2 runs (spin-polarised): 15 s (12 atoms, 288 k-points, 6 steps) and 19 s (24 atoms, 144 k-points, 4 steps) on 16 vCPUs.", "r²SCAN single point with band energies (12 atoms, 800 k-points, bands at 164 k-points, spin-polarised): 23 s on 16 vCPUs (AMD EPYC).", "Together these used 1.8 vCPU-hours."]}}